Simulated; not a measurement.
{"formula": "Tl2GeCl4", "space_group": "I4/mmm", "property": "refractive index and optical absorption", "method": {"name": "r²SCAN+rVV10 by independent particles, moved to HSE06's gap, without excitons, local fields, phonons or spin–orbit coupling", "program": "dft", "known_error": "In our tests on 54 crystals with direct gaps over 1.2 eV, it missed the refractive index measured below the gap by 3% on average, while Abbe numbers were about a quarter too high, and absorption near the edge was often only half the measured."}, "notes": ["If p, d or f levels of Tl form a band edge, spin–orbit coupling mixes them, which can shrink the spread between polarisations.", "The onsets share the error of HSE06's gap. In our tests on 150 semiconductors to which it gave 1 to 4 eV, HSE06 missed the measured gap by 0.3 eV on average, and was up to about 1 eV too narrow in ionic ones.", "If this is a halide perovskite, its gap with the coupling is far too narrow: in our tests by 0.5 eV with germanium, and in static cubic cells by 1.1 to 2.1 with tin and 1.5 with lead.", "Coordinates of k are in the reciprocal axes of the conventional cell.", "The remaining notes are on the crystal's structure and ground state.", "Without spin–orbit coupling, the gap in r²SCAN+rVV10 of a halide of Tl or Pb is typically about 10% too narrow."], "caution": "Some of these results are doubtful; see the notes after them.", "structure": {"cell": {"a": 5.12, "c": 15.768}, "sites": [["Tl", "4e", 0, 0, 0.3583], ["Ge", "2a", 0, 0, 0], ["Cl", "4c", 0, 0.5, 0], ["Cl", "4e", 0, 0, 0.1673]], "relaxed_in": "r²SCAN+rVV10", "starting_structure": "a calculated one from the Open Quantum Materials Database"}, "values": {"refractive_index_at_long_wavelengths": 2.3, "electronic_permittivity": 5.3, "refractive_index_at_589_nm": 2.64, "refractive_index_at_589_nm_by_polarisation": {"across c": 2.8, "along c": 2.36}, "birefringence_at_long_wavelengths": 0.109, "birefringence_at_589_nm": 0.436, "abbe_number": null, "onset_of_direct_absorption_at_1_per_μm_eV": 1.95, "onset_above_band_gap_eV": 0.0, "onset_of_direct_absorption_at_10_per_μm_eV": 2.05, "direct_absorption_at_589_nm_per_μm": 11, "efficiency_of_an_ideal_solar_cell_0.5_μm_thick_by_direct_absorption_percent": 23.8}, "ground_state": {"method": "r²SCAN+rVV10", "program": "dft", "energy_above_hull_meV_per_atom": 64, "magnetic_order": "none"}, "notes_on_the_results": {"notes": ["Every transition is moved up by 0.47 eV, which makes the least direct gap 1.95 eV, as in HSE06. That is also its band gap.", "The transition across r²SCAN+rVV10's least direct gap, at the zone-boundary point k = (0.5, 0.5, 0), is allowed: its Kane energy 2|p|²/m is 4.49 eV, as a mean over polarisations (6.7 across c and 0.00 along c). Another strong transition lies only 0.04 eV higher, and isn't counted.", "Some polarisation reaches 1 per μm at 1.95 eV, and at 3.00 eV all of them do, a spread of 1.05 eV. By axis, it is first reached at 1.95 eV across c and 3.00 eV along c.", "Up to 9 eV, the mean ε₂, smoothed by 0.1 eV, has peaks of 2.4 at 2.2 eV, 3.7 at 3.7 eV and 7.5 at 5.9 eV.", "Light of 589 nm lies above the direct gap, so the index there is the real part of a complex one, which we haven't tested and which can change fast with the wavelength. The mean index doesn't rise from 656 nm to 486, where it is 2.70 and 2.41, so it has no Abbe number.", "Sunlight (AM1.5G) offers 15.8 mA/cm² above the band gap of 1.95 eV, of which a film 500 nm thick on a mirror, with no reflection at its front, absorbs 15.7. With only the radiative loss of a perfect absorber with that gap, a film's efficiency would be 23.8%.", "Spin–orbit coupling, which is left out, narrows the least direct gap by 0.08 eV, and may move the onsets by as much."]}, "run_times": {"this_property": ["HSE06 single point with band energies (7 atoms, 72 k-points, bands at 2 k-points): 23 s on 16 vCPUs (Intel Xeon).", "r²SCAN+rVV10 single point with independent-particle optics (7 atoms, 100 k-points, 50-point k-mesh for the optics, 71 bands, k·p interpolation between the k-points): 36 s on 4 vCPUs (Intel Xeon).", "r²SCAN+rVV10 single point with independent-particle optics (7 atoms, 100 k-points, 1 k-point for the optics, 12 empty bands): 27 s on 4 vCPUs (Intel Xeon).", "Together these used 10 vCPU-minutes."]}}